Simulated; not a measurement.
{"property": "capture of carriers at a defect's level", "host": "β-Ga₂O₃", "formula": "Ga2O3", "space_group": "C2/m", "defect": "C on a site of O next to Ca on a site of Ga", "symbol": "C_O–Ca_Ga", "level": "(+1/0)", "lies_on": "site 1 of O's 3 kinds (3 Ga at a mean 1.91 Å in the crystal) and site 2 of Ga's 2 kinds (6 O at a mean 2.00 Å in the crystal)", "series": ["Capture at the levels of C_O–Ca_Ga in β-Ga₂O₃", "Capture at the (+1/0) level of C_O in β-Ga₂O₃, alone and with a neighbouring defect", "Capture at the (+1/0) level of Ca_Ga in β-Ga₂O₃, alone and with a neighbouring defect"], "method": "Every value is calculated by DFT, and not measured, in our plane-wave PAW DFT code. Each is under its method's name: the screened hybrid HSE06; DD-r²SCAN, which is r²SCAN with a share of 1/ε∞ = 0.265 of unscreened exact exchange; the middle-range hybrid HISS; or plain r²SCAN, whose gap is too narrow. The cell has 170 sites, on r²SCAN's lattice, with one mean-value k-point and smooth cutoffs centred on 510 eV (HSE06 and HISS) and 540 eV (DD-r²SCAN and r²SCAN). Each charge's start came from a search of many sites, shapes and spins in r²SCAN and HSE06, on an earlier build. HSE06 relaxed those starts. To find two states that a downhill path joins, one charge's structure is then given the other charge and relaxed. Each method relaxed both states at those spins, and followed each along the line through the minima, with closed shells kept unpolarised. Lower electronic states were searched for at both minima's structures, and not at the other points. The points take a looser SCF tolerance than the default, which moved a test's energy by under 0.2 meV. Where the carrier leaves its orbital on the defect, the difference of the two curves is extended as a straight line. Levels have Kumagai and Oba's correction (Phys. Rev. B 89, 195205), and count from that method's own band edges. The ions beyond the cell are added, as a second vibration that a point charge displaces, to the relaxation energies, Huang–Rhys factors, light, barriers and cross-sections. Cross-sections follow Alkauskas, Yan and Van de Walle (Phys. Rev. B 90, 075202), on each method's anharmonic curves. All take HSE06's electron–phonon coupling with the bands within 26 meV of the edge, uncorrected for the cell's charge, and a point charge's Sommerfeld factor at HSE06's harmonic mean mass. That analysis is by our own code. There is no spin–orbit coupling, dispersion term, vibrational entropy or narrowing of the gap by vibrations.", "lab_check": {"result": "This kind missed most of the marks that were set before it was compared with measurements. Only its levels passed. The figures are HSE06's, mostly for Si, Ge and GaN, and no gate oxide or silicon nitride was checked.", "levels": "Passed in HSE06 and DD-r²SCAN, and missed in the other two. 55 of 57 were found, and missed by 0.13 eV on average (10% of the gap), and by up to 0.67. DD-r²SCAN's missed by 0.13, HISS's by 0.18 and r²SCAN's by 0.28. Differences within a host missed by 0.14 eV, which is 90% of their mean size, though those over 0.2 eV had the right sign in 93% of pairs. The only three in oxides (Ga₂O₃ and ZnO) were all about 0.4 eV too shallow (34 to 71% of their depth). HSE06's gaps of GaN and AlN are 8% too narrow, and the other hybrids' 5 to 16% too wide. Oxides' gaps may be further off.", "relaxation_energies": "Missed. 20 were too large by 0.17 eV on average (53% of the measured mean), as an offset and not a factor, and the other hybrids' were larger still. In GaN about 0.07 eV of that comes from how the measured ones are defined. Changes within a host were good to 28%, and those over 0.1 eV had the right sign in 96% of pairs. Ten phonon energies were 37% too low, largely as they leave out the ions beyond the cell.", "light": "Missed. All 16 energies were too low, by 0.45 eV on average (17%; DD-r²SCAN's missed by 12% and HISS's by 11%) and by up to 1.3 in ZnO, though changes over 0.2 eV within a host all had the right sign. Ten widths in GaN were within 11% on average, but their order was unreliable.", "cross_sections": "Missed badly. 30 of 44 got a value. The 16 that release under three times their relaxation energy were off by a median factor of 10, and by up to 10⁵. The other 14 were off by a median factor of about 6,000, and by up to 10¹⁰ or more, nearly all too low, as were all 7 at attractive centres.", "barriers": "Missed. The cross-sections' own had a value for only 11, which missed by 0.02 eV on average, or as much as their size. Of the 16 classical barriers on the curves, 8 were under 0.1 eV, and the rest were 0.12 to 2.3 eV. So a high barrier or a small cross-section here doesn't show that the real capture is slow."}, "known_error": "A random sample, of 69 levels of 25 defects, was repeated in HSE06 in a cell about twice as large, at one k-point. In gaps over 2 eV the levels moved by 0.3% of the gap on average, the relaxation energies by 1.5% of their mean and the barriers by 5% of theirs. In narrower gaps those were 1.3%, 7% and 27%, the last mostly in a few cases. Cross-sections typically moved under twofold, but at worst by over 10⁵ (in Ge). By the later, fuller set of those repeats, about one in nine distances between the minima, and one in seven Huang–Rhys factors, moved by 10% or more. Searching 26 crossings in all coordinates changed their barriers by about 20% of their mean, and lowered 5 by over 0.1 eV. In a small cell, VASP's HSE06 repeated 172 sums of the two relaxation energies to 0.3% of their mean in the wider gaps, and to 0.5% in the narrower. In one more it ended in another electronic state, and was 55% higher. A barrier that rests on an extended curve is rough. Searching 61 defects again, with three times the random moves, found a lower state at 7 of their 183 stable charges (4%).", "definitions": "Q is the mass-weighted distance along the straight line from the higher charge's minimum (x = 0) to the lower's (x = 1). A charge's relaxation energy is its energy at the other's structure above its own minimum. Its phonon energy is from the cell's curvature along Q about that minimum, and its Huang–Rhys factor counts the phonons in its relaxation. A barrier on the curves is the least classical energy at which the two states meet, with the carrier at its band's edge. Tunnelling or a crossing off the line can make a real activation energy far lower, and a repulsive centre's field adds to it. Marcus's is (released − λ)²/4λ, for the mean relaxation energy λ, where the two are within twofold. A capture is inverted if it releases more than the final charge's relaxation energy. Light's energies are vertical ones, between the level and that band's edge. They're given where they lie in the gap and both charges keep the carrier on the defect, and don't show that it glows. A width is at half height, for a Gaussian. It takes one vibration along the line for all those in the cell, and so is narrower than they would give wherever soft and stiff ones both take part. A cross-section is for direct capture by many phonons alone, into one final structure, and is the coefficient over √(3kT/m), with the density-of-states mass. It leaves out capture through excited or hydrogen-like states, other vibrations, Auger capture and light, so a real one can be far larger. The carrier is taken to be in its band, though many oxides trap holes by themselves. A host's atom between the sites, with an empty site beside it, has sometimes just swung aside by about 1 Å, with its bonds whole. A small v is a vacancy.", "notes_with_values_in_HSE06_unless_they_name_another_method": ["In this host HSE06 traps a hole with no defect, about 0.24 eV from its band's edge. So a defect binds one only by as much as its level is deeper than that."], "band_gap_eV": {"HSE06": 4.21, "DD-r²SCAN": 5.54, "HISS": 5.39, "r²SCAN": 3.02}, "level_above_valence_band_eV": {"HSE06": 2.95, "DD-r²SCAN": 3.56, "HISS": 3.58, "r²SCAN": 2.0}, "distance_between_the_minima_u½Å": {"HSE06": 2.72, "DD-r²SCAN": 2.8, "HISS": 2.79, "r²SCAN": 2.65}, "longest_move_of_an_atom_Å": {"HSE06": 0.17, "DD-r²SCAN": 0.18, "HISS": 0.18, "r²SCAN": 0.18}, "part_of_each_relaxation_energy_from_ions_beyond_the_cell_eV": 0.3, "states": [{"charge": 1, "net_spin_μB": 0, "structure_in_HSE06": "One O lies between the sites, with 1 C at 1.27 Å and 2 Ga at 2.01 to 2.47 Å. One Ca lies on a 6-fold site of Ga, with 5 O at 2.14 to 2.30 Å and 1 C at 2.72 Å. One C lies 0.93 Å from a 3-fold site of O, with 1 O at 1.27 Å and 2 Ga at 2.02 to 2.12 Å. A 3-fold site of O is empty, 1.04 Å from the O, 4.69 Å from the Ca and 2.22 Å from the C.", "relaxation_energy_eV": {"HSE06": 1.37, "DD-r²SCAN": 1.46, "HISS": 1.49, "r²SCAN": 1.27}, "phonon_energy_meV": {"HSE06": 36, "DD-r²SCAN": 37, "HISS": 37, "r²SCAN": 36}, "Huang_Rhys_factor": {"HSE06": 33.0, "DD-r²SCAN": 35.0, "HISS": 36.0, "r²SCAN": 31.0}}, {"charge": 0, "net_spin_μB": 1, "structure_in_HSE06": "One Ca lies on a 6-fold site of Ga, with 5 O at 2.16 to 2.34 Å and 1 C at 2.58 Å. One C lies 0.88 Å from a 3-fold site of O, with 1 O at 1.41 Å, 2 Ga at 1.95 to 2.06 Å and 1 Ca at 2.58 Å. Those two atoms are 2.58 Å apart. Of the host's other atoms, these have drawn apart: Ga–O from 1.94 to 2.98 Å.", "relaxation_energy_eV": {"HSE06": 1.33, "DD-r²SCAN": 1.4, "HISS": 1.42, "r²SCAN": 1.25}, "phonon_energy_meV": {"HSE06": 34, "DD-r²SCAN": 34, "HISS": 35, "r²SCAN": 34}, "Huang_Rhys_factor": {"HSE06": 34.0, "DD-r²SCAN": 36.0, "HISS": 36.0, "r²SCAN": 32.0}}], "electron_capture": {"reaction": "C_O–Ca_Ga(+1) + e⁻ → C_O–Ca_Ga(0)", "centre": "attractive", "energy_released_eV": {"HSE06": 1.25, "DD-r²SCAN": 1.98, "HISS": 1.81, "r²SCAN": 1.03}, "barrier_on_the_curves_eV": {"HSE06": 0.0, "DD-r²SCAN": 0.07, "HISS": 0.03, "r²SCAN": 0.01}, "Marcus's_barrier_eV": {"HSE06": 0.0, "DD-r²SCAN": 0.05, "HISS": 0.02, "r²SCAN": 0.01}, "emitted_light_eV": {"DD-r²SCAN": 0.58, "HISS": 0.39}, "absorbed_light_that_frees_the_carrier_eV": {"HSE06": 2.62, "DD-r²SCAN": 3.44, "HISS": 3.3, "r²SCAN": 2.29}, "doubts_on_the_cross_section": "An attractive centre often captures much faster through its hydrogen-like states.", "direct_multiphonon_cross_section_at_300_K_cm²": {"HSE06": 9.7e-15, "DD-r²SCAN": 2.1e-15, "HISS": 5.2e-15, "r²SCAN": 6.6e-15}, "its_range_among_the_hybrids_in_decades": 0.7, "in_HSE06": {"coupling_eV_per_u½Å": 0.013, "coupling_taken_at": "C_O–Ca_Ga(0)", "Sommerfeld_factor_at_300_K": 7.7, "coefficient_at_300_K_cm³_per_s": 2.2e-07, "cross_section_cm²": {"150 K": 2.2e-14, "450 K": 5.7e-15}, "its_activation_energy_near_300_K_eV": -0.03}}, "hole_capture": {"reaction": "C_O–Ca_Ga(0) + h⁺ → C_O–Ca_Ga(+1)", "centre": "neutral", "energy_released_eV": {"HSE06": 2.95, "DD-r²SCAN": 3.56, "HISS": 3.58, "r²SCAN": 2.0}, "Marcus's_barrier_eV": {"HSE06": 0.48, "DD-r²SCAN": 0.79, "HISS": 0.78, "r²SCAN": 0.11}, "emitted_light_eV": {"HSE06": 1.58, "DD-r²SCAN": 2.1, "HISS": 2.09, "r²SCAN": 0.73}, "its_width_at_0_K_eV": {"HSE06": 0.57, "DD-r²SCAN": 0.59, "HISS": 0.6, "r²SCAN": 0.54}, "absorbed_light_that_frees_the_carrier_eV": {"DD-r²SCAN": 4.97, "HISS": 5.0}, "direct_multiphonon_cross_section_at_300_K_cm²": {"HSE06": 3.7e-20, "DD-r²SCAN": 3e-23, "HISS": 6.7e-23, "r²SCAN": 2.8e-16}, "its_range_among_the_hybrids_in_decades": 3.1, "in_HSE06": {"coupling_eV_per_u½Å": 0.013, "coupling_taken_at": "C_O–Ca_Ga(+1)", "Sommerfeld_factor_at_300_K": 1.0, "coefficient_at_300_K_cm³_per_s": 2.2e-13, "cross_section_cm²": {"150 K": 4.7e-21, "450 K": 2.8e-19}, "its_activation_energy_near_300_K_eV": 0.12}}, "agreement_between_methods": {"the_level_lies": {"in the gap's upper half": "HSE06, DD-r²SCAN, HISS and r²SCAN"}, "the_lower_barrier_on_the_curves_is": {"the electron's": "HSE06, DD-r²SCAN, HISS and r²SCAN"}, "the_electron's_capture_is": {"not inverted": "HSE06 and r²SCAN", "inverted": "DD-r²SCAN and HISS"}, "the_hole's_capture_is": {"inverted": "HSE06, DD-r²SCAN, HISS and r²SCAN"}, "range_of_λ_among_the_hybrids_as_percent_of_its_mean": 7}, "atoms_in_HSE06": {"orbital_that_takes_the_carrier": "By Löwdin's projections at x = 0.5 and one k-point, which can make like atoms differ, it has 62% on C1 (mostly p) and 18% on O1 (mostly p), and 1% on the half of the atoms that is furthest from the defect.", "bonds_and_near_distances_that_change_most_Å_from_+1_to_0": ["Ga4–O1 2.467 → 2.185", "O1–C1 1.268 → 1.412", "Ca1–C1 2.723 → 2.581", "Ga1–O1 2.006 → 1.911", "Ga4–O8 1.922 → 1.998", "Ga2–C1 2.022 → 1.949"], "columns": "atom | place at x = 0, in Å from the defect's middle | move to x = 1, in Å | moments at x = 0 and 1, in μB | Bader charges likewise", "nearest_atoms": ["O1 | 0.67 -0.57 -0.34 | 0.10 -0.03 -0.14 | 0.00 0.15 | -1.26 -1.25", "Ca1 | -1.47 1.90 1.35 | 0.06 -0.03 -0.05 | 0.00 0.06 | 1.58 1.57", "C1 | -0.52 -0.23 -0.06 | 0.02 0.10 -0.01 | 0.00 0.57 | 0.16 -0.41", "Ga1 | 1.86 -1.07 1.19 | -0.04 0.02 -0.14 | 0.00 0.01 | 1.97 1.97", "Ga2 | -1.56 0.40 -1.67 | 0.00 -0.01 0.06 | 0.00 0.05 | 1.79 1.76", "Ga3 | -1.45 -1.19 1.59 | 0.07 0.01 -0.12 | 0.00 0.03 | 1.92 1.89", "O2 | -3.58 1.92 1.01 | 0.03 0.00 0.00 | 0.00 0.00 | -1.37 -1.36", "Ga4 | 1.69 0.60 -2.26 | -0.07 -0.04 0.12 | 0.00 0.01 | 2.02 2.04", "O3 | -0.96 3.67 0.16 | -0.01 0.02 -0.01 | 0.00 0.00 | -1.36 -1.36", "Ga5 | 1.72 -2.79 -2.32 | -0.02 0.01 0.02 | 0.00 0.01 | 2.01 2.01", "O4 | 0.61 1.88 2.20 | 0.02 0.04 0.04 | 0.00 0.01 | -1.37 -1.37", "O5 | -1.58 3.59 2.89 | 0.00 0.00 -0.01 | 0.00 0.00 | -1.35 -1.36", "O6 | -1.58 0.26 2.95 | 0.02 -0.01 -0.02 | 0.00 0.00 | -1.36 -1.36", "O7 | 1.85 -1.09 -3.40 | -0.02 -0.01 0.01 | 0.00 0.00 | -1.34 -1.34", "O8 | 1.85 1.99 -3.57 | -0.01 -0.03 0.04 | 0.00 0.00 | -1.35 -1.35"]}, "curves_in_HSE06": {"columns": "x | Q in u½Å | the cell's energy in eV above its own minimum, of C_O–Ca_Ga(+1) | of C_O–Ca_Ga(0). Brackets mark a point that the curve leaves out, as one charge's electrons are changing their state there or before it, and a dash one that wasn't obtained.", "points": ["-1.44 | -3.92 | 2.599 | –", "-1.07 | -2.90 | 1.406 | –", "-0.71 | -1.93 | 0.609 | –", "-0.35 | -0.96 | 0.148 | (1.759)", "0.00 | 0.00 | 0.000 | 1.032", "0.25 | 0.68 | 0.071 | 0.581", "0.50 | 1.36 | 0.278 | 0.259", "0.75 | 2.04 | 0.615 | 0.065", "1.00 | 2.72 | 1.073 | 0.000", "1.37 | 3.72 | 1.957 | 0.142", "1.75 | 4.77 | 3.128 | 0.608", "2.13 | 5.81 | 4.505 | 1.415", "2.52 | 6.85 | (6.073) | 2.624"]}, "host_crystal": {"primitive_cell_Å": ["0.0000 3.0398 0.0000", "-1.3888 0.0000 5.6410", "6.1283 -1.5199 0.0022"], "supercell_matrix": [[-2, -2, -1], [-4, 1, 0], [1, -1, -2]], "nearest_image_Å": 12.6, "means_over_directions_in_r²SCAN": {"optical_permittivity": 3.78, "static_permittivity": 11.0, "mean_longitudinal_optical_phonon_meV": 80}, "masses_of_one_band_and_valley_in_HSE06": {"electron": {"density_of_states": 0.27, "harmonic_mean": 0.27}, "hole": {"density_of_states": 3.7, "harmonic_mean": 3.6}}}, "run_times": ["HSE06 relaxation and search for lower electronic states in our DFT code, 3 runs (170 atoms): 27 to 28 s each on one H100.", "HSE06 in our DFT code: both charges' relaxations, the points of both curves, and the searches for lower electronic states (170 atoms): 173 s on one H100.", "HSE06 relaxation of the perfect supercell, and band edges in the primitive cell, in our DFT code (170 atoms): 19 s on one H200.", "HSE06 electron–phonon couplings with the band edges in our DFT code (170 atoms): 160 s on one H100.", "DD-r²SCAN in our DFT code: both charges' relaxations, the points of both curves, and the searches for lower electronic states (170 atoms): 302 s on one H100.", "DD-r²SCAN relaxation of the perfect supercell, and band edges in the primitive cell, in our DFT code (170 atoms): 17 s on one H200.", "HISS in our DFT code: both charges' relaxations, the points of both curves, and the searches for lower electronic states (170 atoms): 313 s on one H100.", "HISS relaxation of the perfect supercell, and band edges in the primitive cell, in our DFT code (170 atoms): 51 s on one H200.", "r²SCAN in our DFT code: both charges' relaxations, the points of both curves, and the searches for lower electronic states (170 atoms): 1,162 s on 32 vCPUs (Intel Xeon 6975P-C).", "r²SCAN relaxation of the perfect supercell, and band edges in the primitive cell, in our DFT code (170 atoms): 20 s on 32 vCPUs (AMD EPYC)."]}